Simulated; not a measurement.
{"formula": "Rb3NaCo2Br8", "space_group": "P-3m1", "property": "orbital make-up of the electronic states", "method": {"name": "r²SCAN+U+rVV10 (U = 2.3 eV on Co), with Löwdin's projections of the states", "program": "our DFT code", "known_error": "In our tests on eleven compounds of Cr to Ni, VASP's U, which acts on other orbitals than our DFT code's, gave the d states 1 to 9 points more of the valence edge, in one made the lowest empty state another band's, and moved the d states' centre up by up to 0.4 eV and the anion's p down by up to 0.6 in the five where those were compared, while another choice of orbitals often changes a share by 10 to 60% of itself."}, "notes": ["Our DFT code projects the states on free atoms' orbitals, made orthogonal by Löwdin's method, and our own script averages over energy, so counts and shares are approximate.", "A shell's centre is the mean energy of the middle 80% of its filled states, over all its element's atoms, and its marks are the means around their 10% and 90% points. Its count includes its share of the bonds, so a formally empty shell has one too.", "Energies are from the valence-band top, and states are counted down to −12 eV, or −17 for Rb 4p and Br 4p. A shell may have gaps between its marks, so its centre is a mean and needn't be a level. Weight in a distant band can pull a mark far out, and the centre too.", "The U lowers the filled states of the shell that it acts on and raises the empty ones, so these figures depend on its size.", "The shares of the highest filled and the lowest empty state are means over any states that are degenerate with them. Those within 0.3 eV can differ, since a flatter band nearby can outweigh that state.", "The rest of the states lies in shells that aren't named, such as most elements' outer s, or in no orbital, as between the atoms. Most metals' empty p shells aren't projected on, so their neighbours' counts and shares take in part of that weight.", "These states are calculated without spin–orbit coupling, which would split Br 4p and Rb 4p.", "The remaining notes are on the crystal's structure and ground state.", "In our tests on five chlorides and bromides, the gap in r²SCAN with a U was up to 1.5 eV too narrow.", "r²SCAN+U+rVV10 can choose the wrong magnetic order, or give one to a crystal that really has none."], "caution": "The crystal's structure or ground state is in some doubt; see the notes after the results.", "structure": {"cell": {"a": 7.557, "c": 9.529}, "sites": [["Rb", "1a", 0, 0, 0], ["Rb", "2d", "1/3", "2/3", 0.3856], ["Na", "1b", 0, 0, 0.5], ["Co", "2d", "1/3", "2/3", 0.7967], ["Br", "2d", "1/3", "2/3", 0.044], ["Br", "6i", 0.1656, 0.8344, 0.6919]], "relaxed_in": "r²SCAN+U+rVV10 (U = 2.3 eV on Co)", "starting_structure": "a calculated one from the Alexandria database"}, "values": {"filled_shells": {"Rb 4p": {"electrons_per_atom": 6.0, "centre_eV": -9.46, "lower_mark_eV": -9.5, "upper_mark_eV": -9.4}, "Co 3d": {"electrons_per_atom": 7.3, "centre_eV": -2.99, "lower_mark_eV": -4.5, "upper_mark_eV": -0.4}, "Br 4p": {"electrons_per_atom": 5.7, "centre_eV": -1.3, "lower_mark_eV": -3.0, "upper_mark_eV": -0.3}}, "shares_within_0.3_eV_of_the_valence_band_top_percent": {"Br 4p": 79, "Co 3d": 20, "the rest": 1}, "shares_within_0.3_eV_of_the_conduction_band_bottom_percent": {"Co 3d": 84, "Br 4p": 10, "the rest": 6}, "shares_of_the_highest_filled_state_percent": {"Br 4p": 81, "Co 3d": 19, "the rest": 1}, "shares_of_the_lowest_empty_state_percent": {"Co 3d": 82, "Br 4p": 9, "the rest": 9}}, "ground_state": {"method": "r²SCAN+U+rVV10", "program": "our DFT code", "energy_above_hull_meV_per_atom": 38, "magnetic_order": "antiferromagnetic"}, "notes_on_the_results": {"notes": ["The highest energy at which Rb 4p holds most of the states is −9.35 eV, and the next band begins 4.75 eV above that.", "The remaining notes are on the crystal's structure and ground state.", "The electrons with a U may settle in several states, and this is the lowest that a search found in this cell."]}, "run_times": {"this_property": ["Our DFT code, r²SCAN+U+rVV10 single point with density of states (28 atoms, 36 k-points, 240-point k-mesh for the density of states, spin-polarised): 4.0 min on 16 vCPUs (Intel Xeon)."]}}